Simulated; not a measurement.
{"material": "amorphous SiO₂/largely crystalline HfO₂ with an oxide layer of 50% Ge and 50% Ti", "family": "dipole layers between amorphous silica and largely crystalline hafnia", "design": {"dopant": "Ge", "codopant": "Ti", "share": 50}, "added_cations_1e14_per_cm2": {"Ge": 3.63, "Ti": 3.63}, "method": "Learned potentials made this structure. NEP89 quenched the two films, and PET-MAD relaxed them, and then, with every mass set to 25 u, melted the middle of the stack at 5000 K, held it at 3200 K for 4.5 ps, cooled it to 1400 K in 9 ps and then to 100 K, and relaxed it. r²SCAN at 500 eV (PAW, Γ point, dipole correction) then relaxed it for up to 12 steps, towards 0.12 eV/Å. Atoms tagged 0 stayed where the potentials put them, and those tagged 2 moved as one body. The undoped stacks' and crystalline oxides' values were calculated beforehand in the DFT code, with the same PAW files. A threshold shift is the vacuum step of a blank, which is the same stack with a layer of HfO₂, less this stack's.", "check_against_measurements": "This method missed its check: for six elements, differences between mean shifts were 0.32 V off, where 0.25 was allowed and predicting no change gives 0.44. That supports a large change's direction, and not its size. The other quantities are unchecked. No measured shift was compared for Ge. Measured with Ti alone, in other stacks: about +0.25 V for 1 nm of its oxide (Maeng et al., Applied Physics Letters 96, 082905, 2010).", "limits": "There is no silicon channel, gate metal or fixed charge, and the layer was put at the interface by hand. The potentials have no explicit long-range electrostatics. PET-MAD's energies favour large dipoles more than r²SCAN's do, so it probably exaggerates differences between layers. The slab's free faces can set its gap. The melt's height is fixed by an assumed volume for each oxide, which the added thickness mostly repeats.", "note": "This is one small glass. Its step scatters from glass to glass by 0.6 to 1.2 V, depending on the layer, so only the mean of many is a prediction. A state's shares are as the DFT code divides it among the atoms, and another division would give other shares.", "zero_of_the_shifts": "The blank only adds HfO₂ to HfO₂, which should shift nothing, yet its vacuum step lies 0.26 ± 0.05 V from that of the stack with no layer, for an unknown cause. So the zero of these shifts is unsure by about that much, and those from the blank were mostly more negative than the measured ones. This layer's mean shift is negative from the blank and positive from the stack with no layer, so the calculation doesn't show which way it moves a threshold.", "threshold_shift_of_all_cells_V": {"mean": -0.12, "standard_error": 0.07, "cells": 124, "mean_from_the_stack_with_no_layer": 0.134}, "r2SCAN": {"vacuum_step_hafnia_less_silica_eV": -0.788, "slab_gap_eV": 2.874, "highest_filled_state_shares": {"O": 0.94, "Si": 0.0, "Hf": 0.05, "Ti": 0.0, "Ge": 0.0}, "lowest_empty_state_shares": {"O": 0.2, "Si": 0.01, "Hf": 0.02, "Ti": 0.76, "Ge": 0.01}, "threshold_shift_V": -0.887, "largest_force_left_eV_per_angstrom": 0.058, "dopants": {"Ge": {"effective_coordination_number": 4.39, "oxygen_bond_angstrom": 1.799, "share_of_its_oxygens_on_Si": 0.24, "share_of_its_oxygens_on_Hf": 0.65}, "Ti": {"effective_coordination_number": 3.95, "oxygen_bond_angstrom": 1.834, "share_of_its_oxygens_on_Si": 0.38, "share_of_its_oxygens_on_Hf": 0.44}}, "Si_O_Si_bridges": 40, "oxygens_on_one_Si": 15, "O_O_bonds": 0}, "structure_from_the_learned_potentials": {"cell_angstrom": [10.5, 10.5, 29.0], "elements": "O O O Si O O O Si Si Si O O O O Si O O O O O O O O O O Si Si O O O Si Si O Si O O Si O O O Si Si Si O Si O O Si O O O O O O O O Si O Si O O Si Si O Si O Si Si O Si O O O Hf O O Hf O O Hf O O O Hf O O Hf Hf Hf O O Hf Hf O O O Hf Hf O O O O O O O Hf O Hf Hf Hf O O O O O O O Hf O O Hf O O Hf O Hf O O O Hf Hf O Hf O O O O O O O O Hf Hf O Ti O Ge O O O O Ti O O O Ti O Ti O O O Ge O Ge O O O Ge", "tags": "100111011010110110000010100110101110001000001010011100100010110000110111221221111112122221112211212222122111121212221111221121111111212112222121111111111111111111111111", "positions_angstrom": [[6.186, 9.263, 12.148], [8.244, 7.063, 5.071], [1.873, 1.411, 6.89], [2.744, 4.309, 11.755], [8.115, 0.551, 17.619], [0.286, 2.139, 10.646], [1.326, 9.439, 7.159], [7.112, 5.533, 10.976], [0.208, 3.028, 9.27], [7.905, 9.722, 8.366], [8.162, 3.888, 15.44], [9.821, 8.393, 6.349], [8.509, 5.688, 11.739], [9.896, 4.185, 17.76], [4.308, 3.884, 6.279], [0.549, 2.633, 13.448], [3.725, 4.006, 10.485], [9.495, 9.501, 8.696], [7.973, 9.884, 5.156], [5.726, 4.216, 5.556], [7.394, 2.097, 5.423], [3.8, 10.243, 7.384], [9.418, 2.205, 19.15], [7.485, 3.846, 7.472], [7.383, 5.733, 9.363], [7.238, 3.66, 5.86], [0.405, 1.994, 6.639], [8.601, 2.892, 12.31], [6.5, 4.033, 11.207], [1.698, 5.361, 7.626], [5.367, 7.876, 12.321], [2.68, 9.256, 8.007], [1.77, 3.378, 8.93], [3.3, 9.87, 10.903], [6.781, 1.326, 11.241], [7.784, 0.582, 7.485], [1.443, 4.853, 6.096], [3.001, 4.612, 5.585], [4.708, 10.448, 10.454], [8.394, 4.509, 5.081], [8.338, 4.94, 8.33], [3.43, 1.327, 7.28], [1.965, 6.646, 8.565], [0.536, 7.417, 8.622], [6.247, 10.364, 10.927], [4.382, 4.26, 7.883], [9.55, 4.219, 9.316], [0.031, 8.687, 7.752], [7.431, 8.528, 7.328], [2.415, 9.555, 9.597], [2.464, 6.466, 10.069], [6.018, 6.671, 11.484], [0.649, 3.451, 6.003], [0.347, 5.81, 5.292], [7.09, 9.708, 9.727], [4.195, 2.248, 6.192], [9.213, 5.822, 5.607], [9.158, 5.789, 7.234], [7.034, 2.727, 12.039], [9.852, 1.128, 5.759], [1.187, 4.577, 11.375], [9.129, 0.435, 16.403], [8.248, 0.815, 5.932], [3.086, 7.684, 7.946], [8.273, 8.459, 5.912], [10.147, 2.132, 8.035], [2.547, 7.004, 11.584], [3.418, 3.457, 9.017], [3.798, 1.894, 8.752], [5.206, 8.034, 15.429], [10.451, 10.471, 12.569], [4.773, 4.56, 17.85], [9.179, 1.007, 21.653], [5.255, 9.844, 22.354], [6.287, 2.584, 13.466], [3.982, 2.701, 23.552], [5.454, 6.164, 22.041], [3.729, 9.355, 19.14], [9.576, 7.871, 21.285], [3.324, 4.91, 19.618], [3.053, 6.524, 18.123], [1.056, 3.592, 15.922], [2.5, 0.241, 11.942], [2.875, 7.726, 23.298], [1.335, 9.758, 20.043], [1.087, 4.377, 21.859], [5.348, 2.631, 22.011], [7.809, 0.964, 23.19], [0.417, 6.373, 21.841], [1.271, 7.76, 12.158], [8.933, 3.691, 21.351], [8.518, 7.451, 19.52], [2.635, 4.38, 23.161], [3.436, 9.681, 23.747], [10.314, 5.258, 13.933], [7.289, 6.869, 21.002], [0.016, 2.575, 22.118], [0.653, 2.541, 17.984], [6.054, 8.112, 22.843], [6.903, 5.952, 23.539], [3.841, 4.284, 21.516], [6.369, 4.35, 21.634], [9.024, 6.817, 16.094], [8.769, 9.485, 23.152], [1.18, 8.322, 22.389], [2.675, 5.126, 16.617], [9.347, 9.28, 16.219], [7.941, 0.866, 19.537], [8.622, 4.182, 19.342], [8.03, 7.586, 22.713], [6.162, 9.266, 20.621], [9.178, 2.634, 23.671], [6.406, 8.012, 18.319], [1.504, 2.71, 23.724], [1.605, 6.135, 23.602], [1.159, 0.718, 22.183], [8.869, 9.621, 19.852], [9.83, 4.896, 15.783], [3.318, 4.19, 15.014], [1.777, 8.836, 17.308], [10.266, 9.814, 21.59], [3.908, 7.754, 21.64], [4.051, 2.56, 19.654], [9.915, 4.378, 12.288], [6.192, 0.021, 23.929], [5.395, 2.539, 18.155], [1.272, 2.162, 19.957], [4.154, 9.216, 15.788], [2.548, 1.074, 17.749], [2.116, 8.025, 19.211], [2.704, 0.849, 19.753], [5.838, 0.528, 18.694], [7.941, 4.278, 23.037], [7.446, 5.719, 18.433], [6.472, 0.903, 21.625], [1.94, 6.338, 20.366], [5.006, 6.084, 19.811], [6.702, 2.716, 23.52], [9.333, 6.01, 23.049], [3.858, 0.905, 21.676], [4.06, 5.992, 23.56], [2.485, 10.326, 16.058], [2.734, 1.1, 23.322], [2.164, 4.007, 18.19], [0.994, 1.396, 12.161], [9.069, 8.25, 13.642], [2.124, 2.995, 14.445], [6.95, 2.885, 19.27], [5.873, 2.248, 16.261], [5.015, 7.556, 13.854], [2.845, 3.01, 12.704], [0.318, 7.908, 16.726], [0.116, 0.994, 16.722], [1.141, 9.106, 14.859], [2.529, 1.334, 14.833], [7.169, 2.434, 15.049], [3.78, 8.256, 11.588], [0.272, 8.866, 13.294], [5.14, 6.706, 16.403], [6.723, 8.659, 15.418], [3.209, 5.774, 12.391], [5.478, 9.332, 19.072], [1.067, 6.297, 16.201], [5.726, 6.205, 18.125], [9.605, 5.793, 20.039], [10.458, 7.661, 18.46], [8.391, 1.02, 15.096], [8.346, 8.169, 15.211]]}, "structure_after_r2SCAN": {"cell_angstrom": [10.5, 10.5, 29.0], "elements": "O O O Si O O O Si Si Si O O O O Si O O O O O O O O O O Si Si O O O Si Si O Si O O Si O O O Si Si Si O Si O O Si O O O O O O O O Si O Si O O Si Si O Si O Si Si O Si O O O Hf O O Hf O O Hf O O O Hf O O Hf Hf Hf O O Hf Hf O O O Hf Hf O O O O O O O Hf O Hf Hf Hf O O O O O O O Hf O O Hf O O Hf O Hf O O O Hf Hf O Hf O O O O O O O O Hf Hf O Ti O Ge O O O O Ti O O O Ti O Ti O O O Ge O Ge O O O Ge", "tags": "100111011010110110000010100110101110001000001010011100100010110000110111221221111112122221112211212222122111121212221111221121111111212112222121111111111111111111111111", "positions_angstrom": [[6.183, 9.279, 12.145], [8.244, 7.063, 5.071], [1.873, 1.411, 6.89], [2.747, 4.308, 11.773], [8.075, 0.525, 17.653], [0.259, 2.161, 10.653], [1.326, 9.439, 7.159], [7.111, 5.542, 10.972], [0.204, 3.033, 9.271], [7.905, 9.722, 8.366], [8.138, 3.866, 15.45], [9.821, 8.393, 6.349], [8.515, 5.69, 11.724], [9.842, 4.181, 17.78], [4.308, 3.884, 6.279], [0.545, 2.631, 13.448], [3.716, 4.0, 10.49], [9.495, 9.501, 8.696], [7.973, 9.884, 5.156], [5.726, 4.216, 5.556], [7.394, 2.097, 5.423], [3.8, 10.243, 7.384], [9.363, 2.206, 19.183], [7.485, 3.846, 7.472], [7.376, 5.734, 9.355], [7.238, 3.66, 5.86], [0.405, 1.994, 6.639], [8.588, 2.896, 12.313], [6.494, 4.049, 11.216], [1.698, 5.361, 7.626], [5.37, 7.89, 12.316], [2.68, 9.256, 8.007], [1.767, 3.379, 8.93], [3.299, 9.875, 10.903], [6.768, 1.343, 11.232], [7.784, 0.582, 7.485], [1.443, 4.853, 6.096], [3.001, 4.612, 5.585], [4.702, 10.453, 10.448], [8.394, 4.509, 5.081], [8.338, 4.94, 8.33], [3.43, 1.327, 7.28], [1.965, 6.646, 8.565], [0.536, 7.417, 8.622], [6.241, 10.38, 10.923], [4.382, 4.26, 7.883], [9.552, 4.227, 9.301], [0.031, 8.687, 7.752], [7.431, 8.528, 7.328], [2.415, 9.563, 9.595], [2.46, 6.474, 10.071], [6.023, 6.689, 11.477], [0.649, 3.451, 6.003], [0.347, 5.81, 5.292], [7.084, 9.72, 9.723], [4.195, 2.248, 6.192], [9.213, 5.822, 5.607], [9.158, 5.789, 7.234], [7.02, 2.737, 12.05], [9.852, 1.128, 5.759], [1.194, 4.586, 11.389], [9.082, 0.417, 16.432], [8.248, 0.815, 5.932], [3.086, 7.684, 7.946], [8.273, 8.459, 5.912], [10.147, 2.132, 8.035], [2.55, 7.007, 11.587], [3.415, 3.456, 9.021], [3.798, 1.894, 8.752], [5.177, 8.027, 15.434], [10.433, 10.483, 12.57], [4.69, 4.554, 17.846], [9.094, 0.994, 21.676], [5.171, 9.83, 22.377], [6.263, 2.588, 13.467], [3.897, 2.688, 23.575], [5.37, 6.151, 22.064], [3.669, 9.359, 19.153], [9.491, 7.862, 21.311], [3.24, 4.902, 19.658], [3.011, 6.545, 18.151], [1.016, 3.575, 15.936], [2.495, 0.246, 11.942], [2.79, 7.713, 23.321], [1.274, 9.75, 20.069], [1.002, 4.364, 21.882], [5.264, 2.618, 22.034], [7.724, 0.951, 23.213], [0.333, 6.36, 21.864], [1.289, 7.775, 12.173], [8.844, 3.669, 21.373], [8.43, 7.44, 19.558], [2.55, 4.367, 23.184], [3.351, 9.668, 23.77], [10.27, 5.234, 13.944], [7.203, 6.862, 21.02], [-0.068, 2.562, 22.141], [0.599, 2.542, 18.006], [5.97, 8.099, 22.866], [6.819, 5.938, 23.562], [3.756, 4.271, 21.539], [6.285, 4.336, 21.657], [8.972, 6.794, 16.104], [8.684, 9.472, 23.175], [1.096, 8.308, 22.412], [2.654, 5.137, 16.654], [9.315, 9.264, 16.24], [7.882, 0.865, 19.562], [8.556, 4.177, 19.358], [7.945, 7.572, 22.736], [6.078, 9.261, 20.64], [9.093, 2.621, 23.694], [6.33, 7.997, 18.34], [1.419, 2.697, 23.747], [1.521, 6.122, 23.625], [1.074, 0.705, 22.206], [8.793, 9.611, 19.877], [9.799, 4.881, 15.805], [3.28, 4.215, 15.031], [1.708, 8.846, 17.348], [10.182, 9.801, 21.613], [3.824, 7.741, 21.663], [4.004, 2.55, 19.691], [9.911, 4.372, 12.288], [6.108, 0.008, 23.952], [5.324, 2.533, 18.174], [1.222, 2.157, 19.974], [4.117, 9.202, 15.794], [2.511, 1.076, 17.77], [2.07, 8.022, 19.261], [2.646, 0.841, 19.78], [5.774, 0.527, 18.695], [7.856, 4.264, 23.06], [7.371, 5.709, 18.445], [6.387, 0.889, 21.648], [1.869, 6.325, 20.397], [4.931, 6.049, 19.83], [6.618, 2.703, 23.543], [9.249, 5.997, 23.072], [3.774, 0.891, 21.699], [3.975, 5.979, 23.583], [2.45, 10.318, 16.088], [2.65, 1.087, 23.345], [2.101, 4.017, 18.209], [0.978, 1.396, 12.169], [9.075, 8.25, 13.67], [2.109, 2.996, 14.475], [6.886, 2.88, 19.269], [5.844, 2.247, 16.28], [5.002, 7.575, 13.844], [2.843, 3.021, 12.733], [0.266, 7.887, 16.79], [0.061, 0.992, 16.751], [1.13, 9.141, 14.852], [2.513, 1.336, 14.873], [7.132, 2.42, 15.065], [3.784, 8.266, 11.578], [0.268, 8.878, 13.306], [5.086, 6.696, 16.397], [6.698, 8.642, 15.433], [3.217, 5.78, 12.39], [5.418, 9.332, 19.082], [1.021, 6.29, 16.237], [5.647, 6.199, 18.142], [9.519, 5.782, 20.071], [10.398, 7.64, 18.51], [8.348, 0.998, 15.12], [8.322, 8.157, 15.226]]}, "run_times": ["melt and quench of 2 cells with the learned potential PET-MAD, 64 runs (168 atoms): 2,103 to 5,665 s each on 4 vCPUs (AMD EPYC, Intel Xeon).", "r²SCAN relaxation, 126 runs (168 atoms): 106 to 608 s each on 16 vCPUs (AMD EPYC, Intel Xeon).", "HSE06 single point, 4 runs (168 atoms): 455 to 755 s each on 16 vCPUs (AMD EPYC)."]}